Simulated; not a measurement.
{"formula": "Br2F5", "space_group": "P-1", "property": "effective masses", "method": {"name": "r²SCAN+rVV10 without spin–orbit coupling or phonons, as the bare bands' conductivity masses, averaged over each edge's carriers at 300 K", "program": "The DFT code and BoltzTraP2 26.3.1"}, "notes": ["A carrier's mass is the harmonic mean over directions.", "The distance to the next band is the least at one k-point, among the states within 0.1 eV of the edge.", "A density-of-states mass gives the effective density of states at 300 K, and can lie under the conductivity mass where a band isn't parabolic.", "Values are capped at 50 mₑ. A heavier mass is only rough, and the interpolation's noise can make it far too light.", "Coordinates of k are in the reciprocal axes of the conventional cell."], "caution": "The crystal's structure or ground state is in some doubt; see the notes after the results.", "values": {"electron_mass_mₑ": 19, "electron_masses_by_direction_mₑ": {"at 16° from [110]": 12, "at 7° from [1−10]": 17, "at 15° from the normal to the ab plane": "over 50"}, "electron_density_of_states_mass_mₑ": 15, "effective_density_of_conduction_states_at_300_K_per_cm3": 1.4e+21, "conduction_bottom_at": "zone-boundary point k = (0.5, −0.5, 0.5)", "distance_to_the_next_conduction_band_eV": 1.6, "hole_mass_mₑ": 4.7, "hole_masses_by_direction_mₑ": {"at 3° from [110]": 2.1, "at 4° from the normal to the ab plane": 7.4, "at 14° from [1−10]": 32}, "hole_density_of_states_mass_mₑ": 9.9, "effective_density_of_valence_states_at_300_K_per_cm3": 7.8e+20, "valence_top_at": "near k = (−0.19, 0.17, 0.09)", "distance_to_the_next_valence_band_eV": 0.08}, "structure": {"cell": {"a": 5.085, "b": 6.38, "c": 8.076, "alpha": 114.23, "beta": 91.64, "gamma": 98.35}, "sites": [["Br", "2i", 0.2359, 0.1785, 0.2788], ["Br", "2i", 0.2765, 0.386, 0.9097], ["F", "2i", 0.1691, 0.8505, 0.226], ["F", "2i", 0.1527, 0.2239, 0.4985], ["F", "2i", 0.2334, 0.6171, 0.8397], ["F", "2i", 0.2989, 0.4927, 0.3521], ["F", "2i", 0.3206, 0.1371, -0.0176]], "relaxed_in": "r²SCAN+rVV10", "starting_structure": "a calculated one from the Alexandria database"}, "ground_state": {"method": "r²SCAN+rVV10", "program": "dft", "energy_above_hull_meV_per_atom": 44, "magnetic_order": "none"}, "notes_on_the_results": {"notes": ["Electrons, whose edge lies at the zone-boundary point k = (0.5, −0.5, 0.5): 12.3 mₑ at 16° from [110], 17.4 at 7° from [1−10] and 53 at 15° from the normal to the ab plane, with a harmonic mean of 19.0. Their density-of-states mass, with all bands and valleys, is 14.6 mₑ. At the edge's own wavevector, the next band lies 1.85 eV higher. Among the states within 0.1 eV of the edge, that vertical distance falls to about 1.60 eV.", "The remaining notes are on the crystal's structure and ground state.", "In our tests on crystals of molecules, so narrow a gap in r²SCAN+rVV10 was typically 25 to 40% narrower than HSE06's, which may itself be too narrow."], "on_the_method": {"known_error": "We have no test on crystals of molecules or on bands as narrow as its electrons' and holes', whose masses depend strongly on the functional, and whose real carriers often hop as small polarons."}}, "run_times": {"this_property": ["r²SCAN+rVV10 single point with band energies, 5 runs (14 atoms, 45 k-points): from 8 s (bands at 122 k-points) to 20 s (bands at 320 k-points) on 16 vCPUs (Intel Xeon), summing to 64 s.", "r²SCAN+rVV10 single point with band energies (14 atoms, 45 k-points, bands at 2 k-points): 9 s on 4 vCPUs (Intel Xeon).", "BoltzTraP2, band interpolation and Boltzmann transport (14 atoms, 4 bands, 430 irreducible k-points): 8 s on 4 vCPUs (AMD EPYC).", "Together these used 18 vCPU-minutes."]}}